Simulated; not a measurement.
{"formula": "Ca4BiSbO", "space_group": "I4/mmm", "property": "random alloy", "of": {"alloy": "Ca4(Bi1-xSbx)2O", "x": 0.5}, "method": {"name": "r²SCAN+rVV10 on a special quasirandom cell of 105 atoms, at 0 K and without the entropy of mixing; the gap is HSE06's without spin–orbit coupling, self-consistent on one k-point, plus what a dense mesh adds in the end members, and with degenerate band edges averaged", "program": "The DFT code, and icet 4.0 for the arrangement", "known_error": "In our tests on 56 compounds of Tl, Pb or Bi, HSE06 without spin–orbit coupling missed the measured gap by 0.5 eV on average, and was usually too wide; in 15 alloys, mostly of tetrahedral semiconductors, its bowing was 0.2 eV off on average."}, "notes": ["A point with no name holds a band edge of an end member, and in the alloy may lie on a valley's slope.", "The distances are means over each shared site's 9 nearest atoms.", "Coordinates of k are in the reciprocal axes of the conventional cell."], "values": {"band_gap_eV": 1.48, "band_gap_with_spin_orbit_eV": 1.1, "gap_type": "indirect", "valence_top_at": "Γ", "conduction_bottom_at": "zone-boundary point k = (0, 0, 1)", "least_direct_gap_eV": 1.78, "gaps_to_the_conduction_edge_at_other_points_eV": {"near k = (0, 0, 0.48)": 1.63}, "bowing_at_this_x_eV": 0.02, "bowing_with_spin_orbit_eV": 0.15, "end_members_gaps_in_this_structure_eV": {"Ca4Bi2O": 1.42, "Ca4Sb2O": 1.54}, "mixing_energy_meV_per_atom": 0.5, "interaction_parameter_eV_per_shared_site": 0.007, "formation_energy_eV_per_atom": -1.818, "density_g_per_cm3": 4.69, "volume_Å3_per_atom": 25.66, "volume_above_vegards_law_percent": 0.0, "mean_nearest_neighbour_distances_Å": {"Ca–Bi": 3.31, "Ca–Sb": 3.28}}, "structure": {"cell": {"a": 4.689, "c": 16.342}, "sites": [["Ca", "4c", 0, 0.5, 0], ["Ca", "4e", 0, 0, 0.1644], [{"Bi": 0.5, "Sb": 0.5}, "4e", 0, 0, 0.3601], ["O", "2a", 0, 0, 0]], "relaxed_in": "r²SCAN+rVV10", "starting_structure": "one between the relaxed Ca4Bi2O and Ca4Sb2O, both begun in the structure of Ca4Bi2O, which is a calculated one from the Materials Project"}, "ground_state": {"method": "r²SCAN+rVV10", "program": "dft", "energy_above_hull_meV_per_atom": 1}, "notes_on_the_results": {"notes": ["The gap with spin–orbit coupling is HSE06's, less the 0.38 eV that the coupling takes from r²SCAN+rVV10's gap in this cell.", "The structure is the supercell's average, in Ca4Bi2O's symmetry, and the atoms lie up to 0.13 Å from its sites. A learned potential took the relaxation's first steps, and DFT finished it.", "The formation energy is relative to fcc Ca, rhombohedral Bi, rhombohedral Sb and O₂ molecules."]}, "run_times": {"this_property": ["r²SCAN+rVV10 single point, 3 runs (7 atoms): from 3 s (36 k-points) to 7 s (243 k-points) on 4 vCPUs, summing to 15 s.", "r²SCAN+rVV10 relaxation (7 atoms, 75 k-points, 4 steps): 7 s on 4 vCPUs (Intel Xeon 6975P-C).", "r²SCAN+rVV10 single point with band energies, 3 runs (7 atoms, 75 k-points): from 4 s (bands at 12 k-points) to 10 s (bands at 39 k-points) on 4 vCPUs, summing to 19 s.", "r²SCAN+rVV10+SOC single point with band energies, 2 runs (7 atoms, 36 k-points): 10 s (with a search for the band edges over many further k-points) and 11 s (bands at 10 k-points) on 4 vCPUs.", "The learned potential PET-MAD, first guess at the structure, which DFT may not use (7 atoms): 12 s on 4 vCPUs (AMD EPYC).", "r²SCAN+rVV10 single point, 4 runs (7 atoms): from 10 s (75 k-points, spin-polarised) to 21 s (120 k-points) on 4 vCPUs (Intel Xeon), summing to 57 s.", "r²SCAN+rVV10 relaxation (7 atoms, 75 k-points, 5 steps): 13 s on 4 vCPUs (Intel Xeon).", "r²SCAN+rVV10 relaxation (105 atoms, 2×2×2 k-mesh, 5 steps): 6.0 min on 16 vCPUs (Intel Xeon).", "r²SCAN+rVV10 single point with band energies, 6 runs (7 atoms): from 6 s (75 k-points, bands at 5 k-points) to 13 s (75 k-points, bands at 55 k-points) on 4 vCPUs (Intel Xeon), summing to 55 s.", "r²SCAN+rVV10 single point with band energies (105 atoms, 1 k-point, bands at 3 k-points): 74 s on 16 vCPUs (Intel Xeon).", "The learned potential PET-MAD, relaxations of the shaken end members, with the choice of their supercell (105 atoms): 34 s on 4 vCPUs (Intel Xeon).", "HSE06 single point with band energies, 4 runs (7 atoms, bands at 4 k-points): from 21 s to 31 s (both of those: 15 k-points) on 16 vCPUs (Intel Xeon), summing to 1.7 min.", "icet and the learned potential PET-MAD, search for a special quasirandom structure, and its relaxation to start DFT from (105 atoms): 36 s on 4 vCPUs (AMD EPYC).", "r²SCAN+rVV10+SOC single point with band energies, 2 runs (7 atoms, 15 k-points, bands at 4 k-points): 18 to 25 s each on 4 vCPUs (Intel Xeon).", "r²SCAN+rVV10+SOC single point with band energies (105 atoms, 1 k-point, bands at 2 k-points): 4.5 min on 16 vCPUs (Intel Xeon).", "HSE06 single point with unfolded bands (105 atoms, 1 k-point, bands at 3 k-points): 68 min on 32 vCPUs (Intel Xeon).", "Together these used 40 vCPU-hours.", "Of these, the runs added for a random alloy's supercell (methods run: r²SCAN+rVV10, a learned potential, HSE06, r²SCAN+rVV10+SOC) used 40 vCPU-hours.", "A calculation may also rest on runs that weren't added for it.", "Its runs, timed or not, include those on its pure end members."]}}